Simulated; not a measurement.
{"formula": "KNd(SO4)2·H2O", "space_group": "P2_1/c", "property": "Bader charges", "method": {"name": "r²SCAN, with Bader's analysis of the density", "program": "our DFT code", "known_error": "In our tests on ten compounds of lanthanides with 4f in the core, our DFT code's charge on the lanthanide was 0.03 to 0.08 e higher than VASP's, and no other element's differed by more."}, "notes": ["Sites are numbered by element in the order of the structure's list, and are given only where an element's atoms differ by 0.05 e or more.", "A Bader charge is not an oxidation state: in a salt it's usually smaller, and in an alloy it also counts how the atoms share the space.", "Our own script averages the atoms' charges, and gives any maximum of the density on a bond between two like atoms of a non-metal or metalloid to those atoms.", "The remaining notes are on the crystal's structure and ground state.", "Nd is calculated as trivalent, with its 4f electrons held in the core, so their moment and levels are left out. Its PAW file is pslibrary's, regenerated with an added f projector that was set by agreement with VASP.", "The gap in r²SCAN is usually too narrow, but the 4f levels that are left out, above all Pr's and Tb's, can really lie inside a wide gap, and make the real one narrower still."], "values": {"mean_charges_e": {"K": 0.91, "Nd": 2.38, "H": 0.63, "S": 4.09, "O": -1.41}, "charges_of_unlike_sites_e": {"O1": -1.43, "O2": -1.44, "O3": -1.44, "O4": -1.43, "O5": -1.25, "O6": -1.43, "O7": -1.44, "O8": -1.43, "O9": -1.43}, "mean_basin_volumes_Å3": {"K": 20.2, "Nd": 15.8, "H": 2.1, "S": 3.5, "O": 15.8}}, "structure": {"cell": {"a": 10.061, "b": 8.497, "c": 10.285, "beta": 118.18}, "sites": [["K", "4e", 0.2149, 0.1845, 0.1907], ["Nd", "4e", 0.2653, 0.6602, 0.0363], ["H", "4e", 0.2734, 0.5147, 0.4254], ["H", "4e", 0.4015, 0.4937, 0.5868], ["S", "4e", 0.0467, 0.6313, 0.1771], ["S", "4e", 0.4822, 0.687, 0.8923], ["O", "4e", 0.0483, 0.746, 0.0688], ["O", "4e", 0.0668, 0.7112, 0.3122], ["O", "4e", 0.0994, 0.049, 0.3868], ["O", "4e", 0.1743, 0.5211, 0.2113], ["O", "4e", 0.3027, 0.5412, 0.5278], ["O", "4e", 0.3329, 0.6082, 0.8333], ["O", "4e", 0.4036, 0.0831, 0.6128], ["O", "4e", 0.4671, 0.6742, 0.2983], ["O", "4e", 0.4755, 0.2634, 0.9555]], "relaxed_in": "r²SCAN", "starting_structure": "a calculated one from the Materials Project"}, "ground_state": {"method": "r²SCAN", "program": "our DFT code", "energy_above_hull_meV_per_atom": 2, "magnetic_order_without_4f_moments": "none"}, "notes_on_the_results": {"notes": ["The basins leave out 2% of the cell, where the density is under 0.001 electrons per bohr³."]}, "run_times": {"this_property": ["Our DFT code, r²SCAN single point with Bader charges (60 atoms, 60 k-points): 61 s on 16 vCPUs (AMD EPYC)."]}}